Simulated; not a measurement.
{"formula": "CoRhIr2", "space_group": "I4/mmm", "property": "optical response and colour of a metal", "method": {"name": "r²SCAN", "program": "dft", "known_error": "In our tests on 21 metals, its reflectance near 633 nm missed the measured one by 4 percentage points in the median, but by 19 to 28 in copper, TiN and AuAl₂, and in an earlier test by 38 in VN."}, "notes": ["The spectrum is that of independent particles, without local fields or spin–orbit coupling. The free electrons' damping isn't calculated, but taken as 0.1 eV. The transitions between bands are smeared by 0.1 eV, and their lifetimes, which would smooth peaks and dips, are left out.", "A reflectance is a flat surface's at normal incidence, and the colour is that of its mirror reflection in daylight. They and ε are means over polarisations. The film is free-standing and has that mean ε, and the sunlight is AM1.5G. The sphere is far smaller than the wavelength, and a value for a range is a mean over photon energy.", "These are the figures of the magnetic order that is given, and can change much with that order. The plasma energy and colour can be far off if the moments are false.", "The lowest plasmon is taken as the first energy at which ε₁ rises through zero with an ε₂ under 2, or under 5 if that zero is sharp.", "The remaining notes are on the crystal's structure and ground state.", "r²SCAN puts the magnetic metals Cr, Fe and Co too low in energy beside many of their compounds, so one that has been made can seem unstable, most of all where that element is among its competing phases.", "r²SCAN can give a metal moments that are too large, or that the real one lacks, and can choose the wrong order."], "structure": {"cell": {"a": 3.798, "c": 7.452}, "sites": [["Co", "2a", 0, 0, 0], ["Rh", "2b", 0, 0, 0.5], ["Ir", "4d", 0, 0.5, 0.25]], "relaxed_in": "r²SCAN", "starting_structure": "a calculated one from the Alexandria database"}, "values": {"unscreened_plasma_energy_of_free_electrons_eV": 6.45, "least_unscreened_plasma_energy_over_polarisations_eV": 5.94, "polarisation_of_plasmon_and_onset": "across c", "lowest_plasmon_eV": null, "interband_onset_eV": null, "reflectance_percent": {"450 nm": 76, "550 nm": 75, "633 nm": 75, "650 nm": 75}, "permittivity_at_633_nm": {"ε1": -23, "ε2": 46}, "interband_ε2": {"0.5 eV": 117, "0.75 eV": 96, "1 eV": 76, "1.25 eV": 69, "1.5 eV": 59, "2 eV": 44, "3 eV": 17, "5 eV": 5.6}, "plasmonic_quality_−ε1/ε2_at_633_nm": 0.51, "colour_CIELAB": {"L*": 89, "a*": 0, "b*": 0, "C*": 1}, "sunlight_absorbed_by_an_opaque_piece_percent": 24, "daylight_through_a_10_nm_film_percent": 8, "width_of_hyperbolic_range_eV": 0.0, "absorption_of_a_small_sphere_in_water_um2_per_um3": {"400 to 700 nm": 6.7, "700 to 1350 nm": 2.1}, "mean_interband_ε2_from_800_to_2500_nm": 81}, "ground_state": {"method": "r²SCAN", "program": "dft", "energy_above_hull_meV_per_atom": 19, "magnetic_order": "ferromagnetic"}, "notes_on_the_results": {"notes": ["The free electrons' plasma energy is 6.45 eV (6.7 across c and 5.9 along c). The plasmon is given for light polarised across c, where the crystal conducts best. That polarisation's ε₁ first rises through zero at 9.34 eV, but with an ε₂ of 2.8 that is too damped to count as a plasmon. With such a loss a zero counts only if its width is under a fifth of its energy, and this one's width is 5.33 eV. That polarisation has no plasmon up to 24 eV.", "For light polarised across c, the ε₂ of the transitions between bands is already over 1 at 0.3 eV, the lowest energy that is looked at, so no onset is given.", "The absorption of a small sphere of it in water has no strong, clear peak between 0.5 and 5 eV, but rises to 70 μm² per μm³ by 5 eV. The sphere's plasmon needs ε₁ near −3.5 and a small ε₂."]}, "run_times": {"this_property": ["r²SCAN single point with independent-particle optics (4 atoms, 3,888 k-points, 972-point k-mesh for the optics, 74 bands, k·p interpolation between the k-points, spin-polarised): 3.2 min on 4 vCPUs (Intel Xeon)."]}}